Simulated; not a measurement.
{"formula": "CsKNbCl6", "space_group": "P-31c", "property": "relaxed structure and formation energy", "method": {"name": "r²SCAN+rVV10", "program": "dft"}, "notes": ["A learned potential took the relaxation's first steps, and DFT finished it. No distortion of lower symmetry was looked for, except any that an order of spins or orbitals brings, so the crystal may be unstable against one.", "The hull is built from a list of measured and predicted phases of these elements, in the same method. Most of those were relaxed by a learned potential and then loosely by DFT, which in a few left the potential's cell as it was.", "In our tests the cohesive energies of 22 transition metals missed by 0.4 eV per atom on average, and a compound carries its elements' errors in proportion.", "The formation energy is relative to bcc Cs, bcc K, bcc Nb and Cl₂ molecules.", "Our list of phases has no other structure of this formula, so none was compared.", "Without a U, the gap in r²SCAN+rVV10 of a compound with moments on an open d shell can be several times too narrow.", "r²SCAN+rVV10 can choose the wrong magnetic order, or give one to a crystal that really has none."], "caution": "Some of these results are doubtful; see the notes after them.", "structure": {"cell": {"a": 7.582, "c": 12.627}, "sites": [["Cs", "2b", 0, 0, 0], ["K", "2c", "1/3", "2/3", 0.25], ["Nb", "2d", "2/3", "1/3", 0.25], ["Cl", "12i", 0.0669, 0.4135, 0.6379]], "relaxed_in": "r²SCAN+rVV10", "before_relaxation": {"source": "a calculated one from the Alexandria database", "space_group": "P-31c", "cell": {"a": 7.628, "c": 13.84}, "sites": [["Cs", "2b", 0, 0, 0], ["K", "2c", "1/3", "2/3", 0.25], ["Nb", "2d", "2/3", "1/3", 0.25], ["Cl", "12i", 0.0693, 0.4087, 0.6473]]}}, "values": {"formation_energy_eV_per_atom": -1.921, "energy_above_hull_meV_per_atom": 92, "cohesive_energy_eV_per_atom": 3.74, "band_gap_eV": 0.47, "gap_is_direct": true, "least_direct_gap_eV": 0.47, "density_g_per_cm3": 2.52, "volume_Å3_per_atom": 34.93, "magnetic_order": "ferromagnetic", "kind_of_order_is_decided_in_this_method": false, "net_moment_μB_per_formula_unit": 1.0, "dimensions_of_bonding": 3, "is_polar": false, "nearest_neighbours_Å": {"Nb–Cl": 2.43, "K–Cl": 3.12, "Cs–Cl": 3.4}, "neighbours": {"Cs": "6 Cl at 3.40 Å [CsCl₆ octahedron, angles 84 to 96°]", "K": "6 Cl at 3.12 Å", "Nb": "6 Cl at 2.43 Å [NbCl₆ octahedron]", "Cl": "1 Nb at 2.43 Å, 1 K at 3.12 Å and 1 Cs at 3.40 Å"}, "lowest_mixture_of_other_formulas": [{"formula": "Cs2NbCl6", "space_group": "I4/mmm", "share_of_atoms": 0.5, "formation_energy_eV_per_atom": -2.057, "structure_is_by_analogy": true}, {"formula": "K2NbCl6", "space_group": "P4/mnc", "share_of_atoms": 0.5, "formation_energy_eV_per_atom": -1.969, "structure_is_from": "the Materials Project"}], "energy_above_that_mixture_meV_per_atom": 92}, "notes_on_the_results": {"notes": ["The magnetic order is undecided, since the lowest states are too close to rank with confidence. The spins lie 7.6 Å or more apart and hardly couple, so they would be paramagnetic at all but the lowest temperatures.", "The gap depends on the order: in r²SCAN+rVV10 and on the same k-points, another state, with opposed spins and no net moment, has a gap that is 0.09 eV wider.", "A distortion to a lower symmetry strains the crystal by up to 0.3% and shifts atoms by up to 0.05 Å, which is averaged out in the structure that is given.", "The band gap is direct, at Γ. Both edges of the gap belong to the majority spin. The valence bands are as high at M, to within 0.01 eV."], "on_the_method": {"known_error": "On compounds with a large volume per atom in our tests, it missed measured formation enthalpies by 0.06 eV per atom and volumes by 1.7% on average. Its competing phases and elements may have used any of our builds. Put on one zero, their energies agreed within 0.13 meV per atom in nine of ten, but about one magnetic run in fifty ended in another state."}}, "run_times": {"relaxation_and_ground_state": ["The learned potential PET-MAD, first guess at the structure, which DFT may not use (18 atoms): 10 s on 4 vCPUs (Intel Xeon).", "r²SCAN+rVV10 single point (18 atoms, 18 k-points, spin-polarised): 96 s on 4 vCPUs (Intel Xeon).", "r²SCAN+rVV10 single point, 11 runs (spin-polarised): from 17 s to 76 s (both of those: 18 atoms, 48 k-points, light settings) on 16 vCPUs (Intel Xeon), summing to 7.5 min.", "r²SCAN+rVV10 relaxation, 2 runs (18 atoms, 75 k-points, spin-polarised): 69 s (2 steps) and 5.5 min (11 steps) on 16 vCPUs (Intel Xeon).", "r²SCAN+rVV10 single point (18 atoms, 48 k-points, light settings): 24 s on 4 vCPUs (Intel Xeon).", "r²SCAN+rVV10 single point, 17 runs (spin-polarised): from 12 s (18 atoms, 32 k-points, light settings) to 2.2 min (36 atoms, 48 k-points, light settings) on 16 vCPUs (Intel Xeon), summing to 11 min.", "r²SCAN+rVV10 relaxation, 4 runs (spin-polarised): from 46 s (36 atoms, 16 k-points, 2 steps) to 2.6 min (36 atoms, 16 k-points, 6 steps) on 16 vCPUs (Intel Xeon), summing to 7.0 min.", "r²SCAN+rVV10 single point with band energies, 2 runs (18 atoms, 60 k-points, spin-polarised): 33 s (bands at 10 k-points) and 70 s (bands at 76 k-points) on 16 vCPUs (Intel Xeon).", "Together these used 9.2 vCPU-hours."]}}